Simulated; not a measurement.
{"formula": "Sr2Pt4SnBi3", "space_group": "P-4m2", "property": "Mössbauer parameters", "of": {"nucleus": "119Sn"}, "method": {"name": "r²SCAN+rVV10", "program": "dft", "known_error": "In our tests its isomer shifts missed 27 measured ones by 0.12 mm/s on average, and its splittings were typically a quarter off, and too large for tin(II)."}, "notes": ["The parameters are for atoms at rest. Velocities are for the γ ray of 23.87 keV. The splitting has the sign of eQVzz, for the excited level's tabulated quadrupole moment Q of −132 mb (Stone, IAEA, INDC(NDS)-0833, 2021).", "The isomer shift is against CaSnO₃ or SnO₂, from the density at the nucleus by a straight line that is fitted to the measured shifts of 27 sites. How well it ranks similar crystals hasn't been tested.", "Spin–orbit coupling is left out, which can move the gradients at and beside Pt, Sn and Bi. In our tests it moved some heavy elements' by next to nothing, and Bi's in Bi₂Se₃ by over half."], "structure": {"cell": {"a": 4.812, "c": 10.664}, "sites": [["Sr", "2g", 0, 0.5, 0.2391], ["Pt", "1a", 0, 0, 0], ["Pt", "1b", 0.5, 0.5, 0], ["Pt", "2g", 0, 0.5, 0.6199], ["Sn", "1c", 0.5, 0.5, 0.5], ["Bi", "1d", 0, 0, 0.5], ["Bi", "2g", 0, 0.5, 0.8738]], "relaxed_in": "r²SCAN+rVV10", "starting_structure": "a calculated one from the Alexandria database"}, "values": {"sites": {"Sn": {"isomer_shift_mm_per_s": 1.87, "quadrupole_splitting_mm_per_s": 0.71, "Vzz_1e21_V_per_m2": -8.51, "asymmetry": 0, "Vzz_axis": "along c"}}}, "ground_state": {"method": "r²SCAN+rVV10", "program": "dft", "energy_above_hull_meV_per_atom": 66, "magnetic_order": "none"}, "notes_on_the_results": {"notes": ["By Löwdin's projections, Sn's valence shell holds 1.46 s and 2.74 p electrons, of which the p orbital along the axis of Vzz holds 1.04 electrons, and the two across it 0.85 each on average. These counts move charge from anions to cations, so they compare only between sites with like neighbours, and to about 0.03 electron. In our tests an imbalance of under 0.2 electron followed the gradient poorly. In a few test crystals an s electron was worth about +3.6 mm/s of shift, and a p electron −0.4."]}, "run_times": {"this_property": ["r²SCAN+rVV10 single point with electric field gradients, 2 runs (10 atoms): 17 s (768 k-points) and 38 s (1,620 k-points) on 16 vCPUs.", "r²SCAN+rVV10 single point (10 atoms, 384 k-points): 80 s on 4 vCPUs (Intel Xeon).", "Together these used 20 vCPU-minutes."]}}